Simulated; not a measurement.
{"formula": "BaCu2Se2", "space_group": "Pnma", "property": "point defect", "of": {"defect": "Se vacancy", "site": ["Se", "4c", 0.341, 0.25, 0.4608]}, "method": {"name": "DD-RSH-CAM supercell at one k-point, with the atoms held where r²SCAN left them after a search in PBEsol, and corrected for its size", "program": "VASP 6.6.1, with our DFT code for the band gap and the permittivities, and pydefect 0.10.1 for the correction", "known_error": "Seven anion vacancies' levels were 0.2 eV from measured ones on average."}, "notes": ["The remaining notes are on the crystal's structure and ground state.", "r²SCAN puts Cu's and Ag's filled d levels too high, so such a compound's gap is typically 0.6 to 1.1 eV too narrow, and can close."], "caution": "Some of these results are doubtful; see the notes after them.", "values": {"host_band_gap_eV": 2.1, "stable_charges": [2, 0, -1], "further_charges_may_be_stable": true, "transition_levels": [{"charges": "+2/0", "above_valence_band_eV": 0.72, "below_conduction_band_eV": 1.38}, {"charges": "0/-1", "above_valence_band_eV": 1.78, "below_conduction_band_eV": 0.32}]}, "structure": {"cell": {"a": 9.576, "b": 4.198, "c": 10.783}, "sites": [["Ba", "4c", 0.2414, 0.25, 0.1772], ["Cu", "4c", 0.0555, 0.25, 0.8885], ["Cu", "4c", 0.0783, 0.25, 0.4572], ["Se", "4c", 0.341, 0.25, 0.4608], ["Se", "4c", 0.4788, 0.25, 0.8309]], "relaxed_in": "r²SCAN", "starting_structure": "a measured one from the Crystallography Open Database"}, "ground_state": {"method": "r²SCAN", "program": "our DFT code", "energy_above_hull_meV_per_atom": 1, "magnetic_order": "none"}, "notes_on_the_results": {"notes": ["Charges from +2 to −2 were calculated, in a supercell of 60 atoms whose images lie 9.6 Å apart. There, at one mean-value k-point, away from Γ, VASP relaxed 18 defect structures with PBEsol, and then, with r²SCAN, the best at each charge that the defect held. A relaxation stops, often at its first step in the second functional, once it is predicted to gain under 4 meV more in the first or 8 meV in the second, and that gain is counted. One that runs out of steps may have up to 50 meV left. The size correction (after Kumagai and Oba) uses a static permittivity of 15.8 to 17.5 by axis. Of two sites it is on the one that is lowest at a charge of +2, by 0.29 eV in PBEsol. Its other charges were started only there, and on another site its levels may differ.", "VASP then ran DD-RSH-CAM on five of the defect's structures and on the perfect cell, with the atoms held. Those are the states that were stable in r²SCAN or might become so, and the hybrid hasn't tested any other charge. The valence-band top is the perfect cell's highest level, moved by r²SCAN's step from its k-point to the true top, and the gap of 2.1 eV is DD-RSH-CAM's by our DFT code. DD-RSH-CAM's share of exact exchange falls from 100% at short range to 11% at long range, which is the inverse of the crystal's electronic permittivity, and is half way between at 0.4 Å. In our tests DD-RSH-CAM gives Cu₂O its measured gap, but makes those of CuCl, CuBr and CuI 0.5 to 0.8 eV too wide.", "As the Fermi level rises through the gap, the defect's charge goes from +2 to 0, then −1. (+2/0) lies 0.72 eV above the valence-band top and 1.38 eV below the conduction-band bottom. It takes more than one electron at once, but there the charge +1 lies 0.08 eV higher, so near that a negative U isn't shown. (0/−1) lies 1.78 eV above the valence-band top and 0.32 eV below the conduction-band bottom.", "Counting from the valence-band top, the study from r²SCAN's energies, in HSE06's gap of 1.7 eV, has (+2/0) at 0.35 eV; (0/−1) at 1.40 eV; (−1/−2) at 1.66 eV. That puts (+2/0) 1.34 eV, (0/−1) 0.28 eV and (−1/−2) 0.03 eV below HSE06's conduction-band bottom.", "At a charge of +2, its 4 nearest Cu (at first 2.45 to 2.62 Å away) move about 0.4 Å outwards. At a charge of 0, one Cu atom nearby moves 2.5 Å, into the empty site, and then has 3 Cu at 2.41 to 2.48 Å and 3 Ba at 3.23 to 3.28 Å. At a charge of −1, with one unpaired electron and 41% of the atoms' spin on three Cu, one Cu atom nearby moves 2.5 Å, into the empty site, and then has 3 Cu at 2.35 to 2.40 Å and 3 Ba at 3.15 to 3.18 Å.", "At a charge of −1, DD-RSH-CAM leaves a force of 0.9 eV/Å, net of any in the perfect cell, on an atom, so that state might gain up to some tenths of an eV by relaxing.", "At a charge of 0 and −1 it has in effect become Cu on Se's site beside a vacancy of Cu. No barrier to that change was calculated, so a plain vacancy may persist, with other levels. Only the nearest neighbours are listed, so longer bonds may be left out.", "The remaining notes are on the crystal's structure and ground state.", "An estimate puts this formula's other structure higher. It rests on a stored DFT result in our DFT code's r²SCAN+D3, shifted by a fit to the scale of our DFT code's r²SCAN. Only the shift depends on a structure that a learned potential relaxed."]}, "run_times": {"this_property": ["Our DFT code, r²SCAN DFPT permittivity and Born charges with their ground state (20 atoms, 60 k-points, 220-point k-mesh for the density and further k-points of its own for the field's response): 8.2 min on 16 vCPUs (AMD EPYC).", "Our DFT code, RPA@r²SCAN dielectric matrix at one q-point with its ground state (20 atoms, 2 k-points, 1,808 empty bands, 150 eV screening cutoff): 67 s on 16 vCPUs (AMD EPYC).", "Our DFT code, DD-RSH-CAM single point (20 atoms, 63 k-points): 4.5 min on 32 vCPUs (AMD EPYC).", "Our DFT code, r²SCAN single point (20 atoms, 24 k-points): 17 s on 4 vCPUs (AMD EPYC).", "Our DFT code, HSE06 single point (20 atoms, 63 k-points): 2.5 min on 32 vCPUs (AMD EPYC).", "Our DFT code, r²SCAN single point with band energies (20 atoms, 63 k-points, bands at 4 k-points): 33 s on 4 vCPUs (AMD EPYC).", "Our DFT code, r²SCAN DFPT Γ-point phonons, permittivity and Born charges with their ground state (20 atoms, 60 k-points, 220-point k-mesh for the density and further k-points of its own for the field's response): 11 min on 16 vCPUs (AMD EPYC).", "pydefect, finite-size charge corrections, 22 runs: 2 to 3 s each on 4 vCPUs, summing to 51 s.", "Its runs, timed or not, include those on the perfect crystal, and the semilocal search for the defect's structures."]}}